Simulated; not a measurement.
{"formula": "C14H10Cl2Fe2O4Si", "space_group": "C2/c", "property": "band gap", "method": {"name": "HSE06, without phonons or spin–orbit coupling, but for the values that name the coupling", "program": "dft", "known_error": "In our tests on crystals of molecules or rare-gas atoms, HSE06's gap was 2 to 4.6 eV narrower than our G₀W₀'s and 3.8 narrower than one measured band gap, though 0.3 above one edge of absorption."}, "notes": ["If this gap lies between the filled and the empty d levels of Fe, HSE06 may overstate it, since in pyrite it sets such levels over 1 eV farther apart than GW does (Zhang and Jiang, 2021, Front. Chem. 9, 747972).", "Coordinates of k are in the reciprocal axes of the conventional cell."], "structure": {"cell": {"a": 18.691, "b": 7.435, "c": 13.33, "beta": 120.97}, "sites": [["Fe", "8f", 0.1235, 0.2433, 0.3056], ["H", "8f", 0.0109, 0.1944, 0.0578], ["H", "8f", 0.039, 0.0879, 0.7017], ["H", "8f", 0.1558, 0.3568, 0.1279], ["H", "8f", 0.2031, 0.0983, 0.86], ["H", "8f", 0.2233, 0.3239, 0.6861], ["Si", "4e", 0, 0.387, 0.25], ["C", "8f", 0.0701, 0.1536, 0.1313], ["C", "8f", 0.085, 0.0053, 0.2068], ["C", "8f", 0.1273, 0.1792, 0.4326], ["C", "8f", 0.1475, 0.2389, 0.1679], ["C", "8f", 0.1714, 0.4483, 0.3616], ["C", "8f", 0.1727, -0.0022, 0.2896], ["C", "8f", 0.2113, 0.1417, 0.2657], ["O", "8f", 0.1317, 0.135, 0.5186], ["O", "8f", 0.2051, 0.4171, 0.9], ["Cl", "8f", 0.0184, 0.427, 0.884]], "relaxed_in": "r²SCAN+rVV10", "starting_structure": "a measured one from the Crystallography Open Database"}, "values": {"band_gap_eV": 4.39, "gap_type": "indirect", "valence_top_at": "zone-boundary point k = (1, 0, 0)", "conduction_bottom_at": "Γ", "least_direct_gap_eV": 4.43, "least_direct_gap_at": "Γ", "band_gap_with_spin_orbit_eV": 4.39}, "ground_state": {"method": "r²SCAN+rVV10", "program": "dft", "energy_above_hull_meV_per_atom": 330, "band_gap_eV": 3.4, "magnetic_order": "none"}, "notes_on_the_results": {"notes": ["Spin–orbit coupling doesn't change the gap in r²SCAN on this structure, and so is taken not to change HSE06's."]}, "run_times": {"this_property": ["HSE06 single point with band energies (66 atoms, 12 k-points, bands at 4 k-points): 58 s on 32 vCPUs (Intel Xeon).", "r²SCAN single point, 2 runs (66 atoms): 7 s (12 k-points) and 41 s (60 k-points) on 16 vCPUs (Intel Xeon).", "r²SCAN single point with band energies, 2 runs (66 atoms, 12 k-points): 21 s (bands at 28 k-points) and 42 s (bands at 51 k-points) on 16 vCPUs (Intel Xeon).", "r²SCAN+SOC single point with band energies (66 atoms, 12 k-points, with a search for the band edges over many further k-points): 29 s on 16 vCPUs (AMD EPYC).", "Together these used 68 vCPU-minutes.", "Of these, the runs added for a study of the band edges with spin–orbit coupling (methods run: r²SCAN, r²SCAN+SOC) used 37 vCPU-minutes.", "A calculation may also rest on runs that weren't added for it."]}}